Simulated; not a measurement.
{"material": "amorphous SiO₂/largely crystalline HfO₂ with an oxide layer of Ta, at 3.6×10¹⁴ cations/cm²", "family": "thinner and thicker dipole layers between amorphous silica and largely crystalline hafnia", "design": {"dopant": "Ta", "codopant": null, "share": 50, "cations": 4}, "added_cations_1e14_per_cm2": {"Ta": 3.63}, "method": "Learned potentials made this structure. NEP89 quenched the two films, and PET-MAD relaxed them, and then, with every mass set to 25 u, melted the middle of the stack at 5000 K, held it at 3200 K for 4.5 ps, cooled it to 1400 K in 9 ps and then to 100 K, and relaxed it. r²SCAN at 500 eV (PAW, Γ point, dipole correction) then relaxed it for up to 12 steps, towards 0.12 eV/Å. Atoms tagged 0 stayed where the potentials put them, and those tagged 2 moved as one body. The undoped stacks' and crystalline oxides' values were calculated beforehand in the DFT code, with the same PAW files. A threshold shift is the vacuum step of a blank, which is the same stack with a layer of HfO₂, less this stack's. The blank's layer has as many cations as this one. What HSE06 adds to the blank is taken from a blank with eight. No cell was tested for whether bonds still join the silica to the hafnia.", "check_against_measurements": "At this dose the method failed its check. With La, Al and Y, mean shifts from the blank were 0.165 V off, where predicting no shift gives 0.166, though the three came out in the measured order. From the stack with no layer, which wasn't the check's zero, they were 0.05 V off. The measured values were interpolated or scaled from other doses, and the other elements and quantities are unchecked at this one. Measured with Ta alone, in other stacks: about +0.1 V from a cap of unknown dose (Sato et al., VLSI Symposium 2008).", "limits": "There is no silicon channel, gate metal or fixed charge, and the layer was put at the interface by hand. The potentials have no explicit long-range electrostatics. PET-MAD's energies favour large dipoles more than r²SCAN's do, so it probably exaggerates differences between layers. The slab's free faces can set its gap. The melt's height is fixed by an assumed volume for each oxide, which the added thickness mostly repeats.", "note": "This is one small glass. Its step scatters from glass to glass by 0.6 to 1.2 V, depending on the layer, so only the mean of many is a prediction. A state's shares are as the DFT code divides it among the atoms, and another division would give other shares.", "zero_of_the_shifts": "The blank only adds HfO₂ to HfO₂, which should shift nothing, yet its vacuum step lies 0.21 ± 0.05 V from that of the stack with no layer, for an unknown cause. So the zero of these shifts is unsure by about that much, and those from the blank were mostly more negative than the measured ones.", "threshold_shift_of_all_cells_V": {"mean": -0.264, "standard_error": 0.068, "cells": 128, "mean_from_the_stack_with_no_layer": -0.051}, "r2SCAN": {"vacuum_step_hafnia_less_silica_eV": -1.897, "slab_gap_eV": 4.0, "highest_filled_state_shares": {"Si": 0.03, "O": 0.95, "Hf": 0.01, "Ta": 0.0}, "lowest_empty_state_shares": {"Si": 0.0, "O": 0.35, "Hf": 0.11, "Ta": 0.53}, "threshold_shift_V": 0.886, "largest_force_left_eV_per_angstrom": 0.118, "dopants": {"Ta": {"effective_coordination_number": 5.02, "oxygen_bond_angstrom": 1.942, "share_of_its_oxygens_on_Si": 0.12, "share_of_its_oxygens_on_Hf": 0.76}}, "Si_O_Si_bridges": 42, "oxygens_on_one_Si": 12, "O_O_bonds": 0}, "structure_from_the_learned_potentials": {"cell_angstrom": [10.5, 10.5, 28.0], "elements": "Si O Si Si Si O O O O Si O O Si O O O O O Si O O Si O O Si Si O Si O Si O O O O Si O O Si O Si O O O Si Si O Si Si Si O Si O O O Si O O O O O O O O Si O O O O O Si O O Hf O Hf O O O O O O Hf O O O Hf Hf O Hf O O Hf Hf Hf O O Hf O Hf O O Hf Hf Hf O Hf O O O Hf O O Hf Hf Hf O O O O O O Hf O O Hf O O O O O O O O O O Hf O O Hf Hf O O O O O Ta O O O Ta O Ta O O Ta O O O", "tags": "00001001110001000001110011011001110110111000011011000011100110111100100022121212221221212222211121112112212222112212212112211122222111111211111111111111111111", "positions_angstrom": [[8.664, 9.329, 6.212], [10.185, 8.838, 6.151], [7.684, 6.596, 6.065], [7.259, 2.282, 8.491], [7.847, 7.103, 11.584], [2.057, 10.131, 6.133], [5.978, 1.662, 7.697], [2.815, 4.996, 10.984], [0.992, 8.442, 13.043], [2.863, 2.431, 9.029], [9.453, 3.037, 5.218], [3.985, 9.291, 7.608], [4.941, 5.082, 6.238], [10.159, 10.375, 9.949], [10.035, 4.465, 7.467], [1.264, 8.725, 8.197], [8.048, 9.364, 7.732], [1.68, 3.224, 8.265], [7.469, 8.053, 8.532], [3.301, 9.701, 12.865], [3.583, 7.209, 9.323], [1.957, 9.456, 13.828], [6.226, 5.941, 5.722], [8.746, 0.332, 5.602], [5.35, 4.395, 9.143], [3.786, 6.249, 10.635], [8.416, 2.32, 7.376], [9.136, 1.083, 10.497], [4.28, 3.198, 9.15], [5.539, 1.998, 6.152], [4.389, 0.881, 5.881], [1.219, 3.418, 12.495], [0.273, 7.839, 10.525], [7.772, 1.216, 9.596], [3.386, 0.126, 6.923], [9.819, 2.529, 10.51], [0.38, 4.964, 9.849], [2.026, 5.938, 6.086], [7.763, 7.828, 10.12], [3.418, 9.008, 11.398], [6.829, 3.73, 9.101], [6.88, 1.986, 5.229], [7.811, 8.13, 5.464], [4.512, 8.522, 8.91], [0.859, 4.606, 8.382], [8.515, 0.84, 12.033], [8.024, 2.023, 13.063], [1.22, 8.806, 6.575], [2.639, 3.532, 11.712], [5.216, 5.434, 10.408], [9.922, 4.499, 5.838], [8.8, 5.603, 5.443], [1.813, 5.718, 7.687], [5.887, 7.891, 8.391], [0.061, 7.503, 12.123], [2.54, 2.314, 10.627], [3.614, 7.389, 11.81], [4.932, 5.23, 7.842], [3.539, 5.602, 5.62], [2.142, 9.539, 10.544], [1.205, 0.38, 13.983], [0.9, 5.006, 5.322], [4.642, 9.337, 10.339], [0.782, 9.159, 9.736], [6.556, 6.894, 12.56], [0.295, 5.963, 12.431], [4.967, 3.49, 5.928], [1.839, 7.519, 5.833], [8.997, 7.892, 12.404], [8.409, 1.913, 5.805], [7.998, 6.759, 7.68], [3.024, 1.074, 8.166], [6.259, 5.306, 21.256], [7.371, 3.556, 20.965], [0.55, 2.202, 14.195], [10.092, 0.054, 20.768], [0.464, 5.397, 19.196], [7.701, 1.807, 22.779], [8.844, 9.193, 18.641], [4.892, 1.803, 22.731], [10.091, 3.549, 20.764], [3.595, 0.053, 22.354], [6.182, 5.283, 18.962], [2.122, 0.052, 20.962], [7.372, 0.058, 20.966], [10.132, 7.22, 18.663], [1.007, 1.803, 21.245], [5.92, 6.652, 16.611], [1.009, 8.803, 21.247], [2.45, 8.804, 22.777], [2.45, 1.806, 22.771], [8.847, 3.553, 22.352], [1.009, 5.302, 21.246], [10.409, 3.572, 18.57], [4.722, 1.763, 14.93], [9.361, 3.004, 13.22], [6.26, 8.807, 21.254], [8.272, 5.46, 11.56], [8.091, 2.132, 16.415], [1.034, 10.164, 17.014], [4.843, 0.056, 20.771], [4.869, 7.155, 18.593], [10.07, 4.309, 11.493], [8.846, 0.056, 22.354], [7.703, 5.304, 22.782], [10.392, 0.065, 18.576], [10.144, 1.804, 22.724], [4.893, 5.305, 22.73], [2.121, 7.053, 20.964], [6.256, 1.806, 21.255], [7.936, 5.058, 14.906], [3.914, 3.753, 16.863], [3.595, 7.052, 22.356], [3.593, 3.553, 22.354], [7.471, 5.319, 16.794], [10.09, 7.052, 20.764], [4.893, 8.803, 22.727], [0.898, 8.817, 19.107], [2.45, 5.303, 22.776], [2.496, 8.725, 15.187], [6.112, 1.796, 19.104], [8.849, 7.054, 22.355], [7.703, 8.81, 22.781], [0.779, 1.829, 19.113], [5.197, 3.587, 18.479], [3.586, 5.419, 18.668], [4.842, 7.054, 20.771], [10.145, 5.302, 22.721], [4.842, 3.554, 20.772], [2.122, 3.555, 20.959], [10.145, 8.799, 22.723], [3.412, 8.544, 18.826], [3.023, 5.502, 15.229], [6.174, 8.717, 19.071], [3.841, 10.249, 16.879], [4.628, 6.986, 15.086], [8.73, 1.208, 18.141], [7.371, 7.057, 20.971], [7.171, 10.418, 18.698], [6.967, 4.97, 13.211], [3.669, 7.27, 16.833], [8.723, 6.611, 17.526], [5.243, 5.123, 14.33], [8.779, 3.84, 17.552], [1.194, 4.11, 17.142], [3.918, 3.532, 14.782], [6.462, 3.42, 16.871], [9.973, 2.138, 15.834], [2.199, 2.967, 14.955], [2.502, 5.385, 17.084], [7.623, 1.469, 14.539], [5.14, 0.071, 15.679], [6.879, 3.073, 12.59], [1.257, 7.041, 17.291], [2.335, 8.807, 17.298], [3.783, 3.413, 12.858], [5.304, 8.924, 14.833], [6.683, 0.332, 16.76]]}, "structure_after_r2SCAN": {"cell_angstrom": [10.5, 10.5, 28.0], "elements": "Si O Si Si Si O O O O Si O O Si O O O O O Si O O Si O O Si Si O Si O Si O O O O Si O O Si O Si O O O Si Si O Si Si Si O Si O O O Si O O O O O O O O Si O O O O O Si O O Hf O Hf O O O O O O Hf O O O Hf Hf O Hf O O Hf Hf Hf O O Hf O Hf O O Hf Hf Hf O Hf O O O Hf O O Hf Hf Hf O O O O O O Hf O O Hf O O O O O O O O O O Hf O O Hf Hf O O O O O Ta O O O Ta O Ta O O Ta O O O", "tags": "00001001110001000001110011011001110110111000011011000011100110111100100022121212221221212222211121112112212222112212212112211122222111111211111111111111111111", "positions_angstrom": [[8.664, 9.329, 6.212], [10.185, 8.838, 6.151], [7.684, 6.596, 6.065], [7.259, 2.282, 8.491], [7.833, 7.185, 11.6], [2.057, 10.131, 6.133], [5.978, 1.662, 7.697], [2.786, 5.061, 10.864], [1.028, 8.529, 12.93], [2.874, 2.435, 9.012], [9.453, 3.037, 5.218], [3.985, 9.291, 7.608], [4.941, 5.082, 6.238], [10.216, 10.436, 9.851], [10.035, 4.465, 7.467], [1.264, 8.725, 8.197], [8.048, 9.364, 7.732], [1.68, 3.224, 8.265], [7.469, 8.053, 8.532], [3.342, 9.855, 12.71], [3.572, 7.235, 9.31], [1.995, 9.595, 13.643], [6.226, 5.941, 5.722], [8.746, 0.332, 5.602], [5.356, 4.401, 9.14], [3.806, 6.281, 10.609], [8.416, 2.32, 7.376], [9.194, 1.115, 10.418], [4.291, 3.201, 9.147], [5.539, 1.998, 6.152], [4.389, 0.881, 5.881], [1.267, 3.541, 12.42], [0.207, 7.893, 10.49], [7.787, 1.224, 9.589], [3.386, 0.126, 6.923], [9.828, 2.585, 10.453], [0.382, 5.025, 9.828], [2.026, 5.938, 6.086], [7.731, 7.889, 10.136], [3.455, 9.051, 11.323], [6.835, 3.736, 9.094], [6.88, 1.986, 5.229], [7.811, 8.13, 5.464], [4.512, 8.522, 8.91], [0.859, 4.606, 8.382], [8.64, 0.803, 11.957], [8.125, 2.008, 12.922], [1.22, 8.806, 6.575], [2.678, 3.609, 11.618], [5.231, 5.453, 10.405], [9.922, 4.499, 5.838], [8.8, 5.603, 5.443], [1.813, 5.718, 7.687], [5.887, 7.891, 8.391], [0.049, 7.571, 12.092], [2.54, 2.337, 10.605], [3.688, 7.435, 11.792], [4.932, 5.23, 7.842], [3.539, 5.602, 5.62], [2.161, 9.521, 10.478], [1.195, 0.487, 13.762], [0.9, 5.006, 5.322], [4.686, 9.373, 10.297], [0.781, 9.178, 9.699], [6.566, 6.916, 12.618], [0.28, 6.03, 12.409], [4.967, 3.49, 5.928], [1.839, 7.519, 5.833], [8.989, 7.953, 12.425], [8.409, 1.913, 5.805], [7.998, 6.759, 7.68], [3.024, 1.074, 8.166], [6.58, 5.56, 20.885], [7.692, 3.81, 20.595], [0.68, 2.317, 14.079], [10.413, 0.308, 20.397], [0.812, 5.646, 18.832], [8.022, 2.061, 22.409], [9.199, 9.404, 18.253], [5.213, 2.058, 22.361], [10.412, 3.803, 20.393], [3.916, 0.307, 21.984], [6.501, 5.524, 18.576], [2.444, 0.307, 20.592], [7.693, 0.312, 20.595], [10.453, 7.487, 18.291], [1.328, 2.057, 20.874], [6.266, 6.883, 16.206], [1.33, 9.057, 20.876], [2.771, 9.058, 22.406], [2.771, 2.06, 22.4], [9.168, 3.807, 21.982], [1.33, 5.556, 20.875], [10.713, 3.832, 18.183], [4.942, 1.914, 14.622], [9.419, 3.024, 13.134], [6.581, 9.062, 20.883], [8.287, 5.557, 11.468], [8.242, 2.339, 16.251], [1.47, 10.544, 16.72], [5.164, 0.31, 20.401], [5.181, 7.395, 18.191], [10.086, 4.377, 11.451], [9.167, 0.31, 21.984], [8.024, 5.558, 22.411], [10.716, 0.346, 18.207], [10.465, 2.058, 22.353], [5.214, 5.559, 22.359], [2.442, 7.307, 20.593], [6.577, 2.061, 20.884], [8.166, 5.026, 14.684], [4.075, 3.909, 16.615], [3.916, 7.306, 21.985], [3.914, 3.807, 21.984], [7.764, 5.535, 16.556], [10.411, 7.306, 20.393], [5.214, 9.057, 22.356], [1.228, 9.095, 18.738], [2.771, 5.557, 22.405], [2.604, 8.911, 14.96], [6.414, 2.051, 18.75], [9.17, 7.308, 21.984], [8.024, 9.064, 22.41], [1.101, 2.107, 18.747], [5.437, 3.819, 18.162], [3.9, 5.698, 18.3], [5.163, 7.308, 20.4], [10.466, 5.556, 22.35], [5.163, 3.808, 20.401], [2.443, 3.809, 20.588], [10.466, 9.053, 22.352], [3.766, 8.785, 18.475], [3.262, 5.704, 14.91], [6.517, 8.902, 18.729], [4.256, 10.374, 16.424], [4.989, 7.109, 14.674], [8.993, 1.444, 17.935], [7.692, 7.311, 20.6], [7.499, 10.6, 18.392], [7.1, 4.895, 13.071], [4.002, 7.51, 16.431], [9.107, 6.821, 17.113], [5.449, 5.107, 14.179], [8.959, 4.038, 17.376], [1.38, 4.456, 16.701], [4.081, 3.609, 14.605], [6.655, 3.655, 16.551], [10.145, 2.302, 15.742], [2.368, 3.006, 14.788], [2.748, 5.689, 16.738], [7.677, 1.478, 14.395], [5.571, 0.227, 15.245], [6.987, 3.031, 12.384], [1.569, 7.327, 16.962], [2.673, 9.088, 16.962], [3.889, 3.553, 12.671], [5.588, 9.081, 14.393], [6.981, 0.482, 16.512]]}, "run_times": ["melt and quench of 2 cells with the learned potential PET-MAD, 64 runs (158 atoms): 1,997 to 5,531 s each on 4 vCPUs (AMD EPYC, Intel Xeon).", "r²SCAN relaxation, 128 runs (158 atoms): 118 to 1,079 s each on 16 vCPUs (AMD EPYC, Intel Xeon).", "HSE06 single point, 4 runs (158 atoms): 459 to 984 s each on 16 vCPUs (AMD EPYC, Intel Xeon)."]}